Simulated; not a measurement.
{"formula": "CaF2", "space_group": "Pnma", "property": "band gap under pressure", "method": {"name": "r²SCAN, from cells of slightly less and more volume with the shape and atoms relaxed, at 0 K", "program": "dft", "known_error": "In our tests of r²SCAN on nine mostly stiff crystals without moments, the gap's dE/d ln V was on average 1.0 eV from the measured one and its dE/dP 7 meV per GPa, though a soft crystal's error per GPa can be many times that."}, "notes": ["The remaining notes are on the crystal's structure and ground state.", "A real form can lie above another if it is made at high pressure or temperature. DFT can also misrank two forms, as r²SCAN puts rutile above anatase, and hcp Co above bcc.", "The gap of a halide in r²SCAN is typically 25 to 35% too narrow, by our tests."], "caution": "Some of these results are doubtful; see the notes after them.", "structure": {"cell": {"a": 5.927, "b": 3.563, "c": 6.972}, "sites": [["Ca", "4c", 0.2492, 0.25, 0.111], ["F", "4c", 0.3573, 0.25, 0.426], ["F", "4c", 0.479, 0.25, 0.8355]], "relaxed_in": "r²SCAN", "starting_structure": "a calculated one from the Materials Project"}, "values": {"gap_slope_with_pressure_meV_per_GPa": null, "gap_slope_with_log_volume_eV": null, "least_direct_gap_slope_with_log_volume_eV": null, "hydrostatic_bulk_modulus_GPa": 84.8}, "measured": ["The measured bulk modulus is 74 ± 5 GPa, at room temperature, by x-ray diffraction under pressure, on a powder (Dorfman et al., Physical Review B, 2010).", "A bulk modulus that is fitted to volumes under pressure depends on how fast the fit lets it rise with pressure, and can be off by several per cent. At room temperature it also tends to lie below its value at 0 K.", "Measured: bulk modulus 74.5 GPa (PbCl2 type).", "Measured: bulk modulus 74 GPa (α-PbCl2 type, high-pressure phase, zero-pressure value from equation of state, bulk material)."], "ground_state": {"method": "r²SCAN", "program": "dft", "energy_above_hull_meV_per_atom": 35, "band_gap_eV": 8.73, "magnetic_order": "none"}, "notes_on_the_results": {"notes": ["With 2% less and more volume (steps of 0.02 in ln V), and the shape and atoms relaxed, the pressure changes by +1.79 and −1.60 GPa, which is a bulk modulus of 84.8 GPa. Each 1% of volume changes a by 0.31%, b by 0.42% and c by 0.27%.", "The r²SCAN gap changes by +117 meV when squeezed and by −153 meV when stretched. Those make no single slope. The squeezed side alone gives a dE/d ln V of −5.85 eV and the stretched side −7.63, and neither counts as a result.", "The least direct gap changes by +117 meV when squeezed and by −153 meV when stretched. Those make no single slope. The squeezed side alone gives a dE/d ln V of −5.85 eV and the stretched side −7.63, and neither counts as a result.", "The remaining notes are on the crystal's structure and ground state.", "The crystal lies 35 meV per atom above another structure of this formula, a measured one (COD 2300449) in space group Fm-3m."]}, "run_times": {"this_property": ["r²SCAN relaxation in a fixed cell, 6 runs (12 atoms, 270 k-points): from 5 s (1 step) to 9 s (4 steps) on 16 vCPUs (AMD EPYC), summing to 44 s.", "r²SCAN single point with band energies, 3 runs (12 atoms, 60 k-points): from 9 s (bands at 52 k-points) to 10 s (bands at 54 k-points) on 4 vCPUs (AMD EPYC), summing to 29 s.", "Together these used 14 vCPU-minutes."]}}